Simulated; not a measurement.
{"formula": "CaB5O7F3", "space_group": "Cmc2_1", "property": "spin–orbit splittings at the band edges", "method": {"name": "r²SCAN with spin–orbit coupling", "program": "dft", "known_error": "In our tests on 11 semiconductors with no atom heavier than tellurium, r²SCAN's split-off energies were typically 5% under the measured ones (in Carrier and Wei, arXiv:cond-mat/0403409), while its gaps are usually too narrow, and its spin splittings have had only one test against measurement (Sakano et al., arXiv:1205.3005)."}, "notes": ["The bands, and so the gap, were made self-consistent with spin–orbit coupling, with no atom moved.", "The remaining notes are on the crystal's structure and ground state.", "The gap in r²SCAN is typically 20 to 30% too narrow, by our tests."], "structure": {"cell": {"a": 9.895, "b": 8.38, "c": 7.947}, "sites": [["Ca", "4a", 0, 0.2393, 0], ["B", "4a", 0, 0.1726, 0.3772], ["B", "8b", 0.1338, 0.3618, 0.5769], ["B", "8b", 0.2362, 0.2328, 0.3245], ["O", "4a", 0, 0.3119, 0.4978], ["O", "8b", 0.1158, 0.1748, 0.2691], ["O", "8b", 0.1441, 0.2936, 0.7436], ["O", "8b", 0.2449, 0.3172, 0.4703], ["F", "4a", 0, 0.0317, 0.4782], ["F", "8b", 0.1304, 0.4685, 0.0884]], "relaxed_in": "r²SCAN", "starting_structure": "a calculated one from the Open Quantum Materials Database"}, "values": {"r²SCAN_gap_without_the_coupling_eV": 7.56, "r²SCAN_gap_with_the_coupling_eV": 7.56, "valence_top_at": "Γ", "conduction_bottom_at": "Γ", "valence_spin_splitting_meV": 0, "valence_spin_splitting_coefficient_α_eV_Å": "under 0.05", "conduction_spin_splitting_meV": 0, "conduction_spin_splitting_coefficient_α_eV_Å": "under 0.05"}, "ground_state": {"method": "r²SCAN", "program": "dft", "energy_above_hull_meV_per_atom": 0, "magnetic_order": "none"}, "notes_on_the_results": {"notes": ["Without the coupling, neither edge is a threefold level that lies clear of the other bands, so no split-off energy is given.", "Spins at the valence edge: the band's two branches lie within 1 meV of each other. Near Γ they have no splitting that is linear in k, or one with a coefficient under 0.05 eV Å.", "Spins at the conduction edge: the band's two branches lie within 1 meV of each other. Near Γ they have no splitting that is linear in k, or one with a coefficient under 0.05 eV Å."]}, "run_times": {"this_property": ["r²SCAN+SOC single point with band energies (32 atoms, 32 k-points, with a search for the band edges over many further k-points): 1.9 min on 16 vCPUs (AMD EPYC)."]}}